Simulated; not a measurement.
{"formula": "Nd5Si3C", "space_group": "P6_3/mcm", "property": "plasma frequency and Fermi velocity", "method": {"name": "r²SCAN", "program": "Our DFT code and BoltzTraP2 26.3.1", "known_error": "In our tests on 28 metals, its plasma frequencies missed the measured ones by 13% in the median and were mostly too high, most of all in the magnets Fe and FeSn, at 1.7 and 2.6 times the measured."}, "notes": ["BoltzTraP2 interpolated the bands from 128 irreducible k-points. The sums over the Fermi surface are at 300 K, without spin–orbit coupling. The plasma frequency is Drude's, unscreened. All electrons are taken to have one mean free path λ, which isn't calculated. Correlations that make electrons heavier are left out.", "The remaining notes are on the crystal's structure and ground state.", "Nd is calculated as trivalent, with its 4f electrons held in the core, so their moment and levels are left out. Its PAW file is pslibrary's, regenerated with an added f projector that was set by agreement with VASP."], "values": {"plasma_frequency_eV": 1.65, "rms_fermi_velocity_1e5_m_per_s": 1.64, "resistivity_times_mean_free_path_1e-16_ohm_m2": 33.3, "lowest_plasma_frequency_eV": 0.99, "highest_plasma_frequency_eV": 2.48, "resistivity_times_mean_free_path_along_best_axis_1e-16_ohm_m2": 15.2, "resistivity_times_mean_free_path_along_worst_axis_1e-16_ohm_m2": 81.8}, "structure": {"cell": {"a": 8.779, "c": 6.798}, "sites": [["Nd", "4d", "1/3", "2/3", 0], ["Nd", "6g", 0.2227, 0, 0.25], ["Si", "6g", 0.5875, 0, 0.25], ["C", "2b", 0, 0, 0]], "relaxed_in": "r²SCAN", "starting_structure": "a calculated one from the Materials Project"}, "ground_state": {"method": "r²SCAN", "program": "our DFT code", "energy_above_hull_meV_per_atom": 90, "magnetic_order_without_4f_moments": "none"}, "notes_on_the_results": {"notes": ["The plasma frequency is 0.99 eV in the ab plane and 2.48 along c, with a root mean square of 1.65. On their own k-mesh, these sums have 0.98 states per eV and atom at the Fermi level.", "The resistivity times λ is 81.8 × 10⁻¹⁶ Ω m² in the ab plane and 15.2 along c, with a harmonic mean of 33.3."]}, "run_times": {"this_property": ["Our DFT code, r²SCAN single point with band energies, 5 runs (18 atoms, 150 k-points): from 12 s (bands at 60 k-points) to 33 s (bands at 320 k-points) on 16 vCPUs (AMD EPYC), summing to 2.0 min.", "BoltzTraP2, band interpolation and Boltzmann transport, 3 runs (18 atoms, 9 bands): from 3 s (24 irreducible k-points) to 3 s (128 irreducible k-points) on 4 vCPUs (AMD EPYC), summing to 9 s.", "Together these used 32 vCPU-minutes."]}}